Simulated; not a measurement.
{"formula": "InI", "space_group": "Cmcm", "property": "the electronic and static permittivities, Born charges and optical vibrations at Γ", "method": {"name": "the dielectric response, starting from the crystal as relaxed in r²SCANh", "program": "our DFT code", "run_in": "r²SCANh", "by_quantity": ["birefringence: r²SCANh, of the electrons alone, at long wavelengths; in size", "refractive index: r²SCANh, of the electrons alone, at long wavelengths"], "in_general": "Perturbation theory gives the electronic permittivity and, except in most magnets, the Born charges. Where it can't take the ground state's functional, another stands in. Harmonic vibrations give the ions' part. Against measurements, r²SCAN's electronic permittivity was typically 5% off (HSE06's 2%), at worst 31% high or 66% low, and the top frequency 3%. Across 120 crystals, r²SCAN's static permittivity was typically 4% off below 20, and 21% above. Our DFT code gives the electrons' response and force constants. A repeat uses VASP. Our own scripts take slopes where runs give only forces or Berry phases, impose symmetry and sum rules, find the modes, and apply Gonze and Lee's formulas.", "caveats": ["Our DFT code calculated the response to a field and the vibrations at Γ by perturbation theory in r²SCANh, for the relaxed crystal. The field's k-mesh was a little too coarse. So the response is corrected by two thirds of the change that r²SCAN shows from that mesh to a converged one, since HSE06's electronic permittivity changed by about that share in our tests."]}, "caution": "Some of these results are doubtful; see the notes after them.", "structure": {"cell": {"a": 4.882, "b": 12.898, "c": 4.827}, "sites": [["In", "4c", 0, 0.1043, 0.25], ["I", "4c", 0, 0.353, 0.25]], "relaxed_in": "r²SCANh", "starting_structure": "a measured one from the Crystallography Open Database"}, "values": {"electronic_permittivity": 7.73, "static_permittivity": 49.5, "refractive_index": 2.78, "birefringence": 0.168, "lowest_optical_vibration_at_Γ_in_cm⁻¹": 18, "highest_vibration_at_Γ_without_the_longitudinal_shift_in_cm⁻¹": 82, "highest_vibration_at_Γ_with_the_longitudinal_shift_in_cm⁻¹": 110}, "notes_on_the_results": {"notes": ["Our DFT code calculated the response to a field and the vibrations at Γ by perturbation theory in r²SCANh, for the relaxed crystal. The field's k-mesh was a little too coarse. So the response is corrected by two thirds of the change that r²SCAN shows from that mesh to a converged one, since HSE06's electronic permittivity changed by about that share in our tests. Uncorrected, its mean is 7.67.", "Electronic permittivity ε∞, with the ions held: 7.24 along a, 7.78 along b and 8.17 along c, with a mean of 7.73. Well below the gap and above the vibrations, the mean gives a refractive index of 2.780, and the birefringence is 0.168.", "Born charges in e, as means over directions: In +2.47, I −2.47.", "Static permittivity, with the ions free and the cell held: 48.9 along a, 27.6 along b and 71.9 along c, with a mean of 49.5. Of the 41.7 that the ions add to the mean, 21.2 comes from the vibration at 32 cm⁻¹ (kinetic energy 53% In and 47% I), 13.9 from that at 39 cm⁻¹ (53% In and 47% I) and 6.60 from that at 59 cm⁻¹ (53% In and 47% I). The polar vibrations' mean frequency, weighted by what each adds and taken over inverse squares, is 36 cm⁻¹.", "Optical vibrations at Γ, without the longitudinal shift, in cm⁻¹: 18, 32*, 35, 39*, 54, 58, 59*, 59, 82. Those marked * are infrared-active. The lowest one's kinetic energy is 99% In, and the highest one's 51% I and 49% In. With the field that a long polar wave brings, the highest frequency in any direction is 110 cm⁻¹.", "The lowest frequency is too near zero to tell whether the crystal would distort, since for such a vibration a real one under 20 cm⁻¹ can't be told from an imaginary one."], "on_the_method": {"caveats": ["The lowest frequency is too near zero to tell whether the crystal would distort, since for such a vibration a real one under 20 cm⁻¹ can't be told from an imaginary one."]}}, "run_times": {"this_calculation": ["Our DFT code, r²SCANh DFPT Γ-point phonons with their ground state (4 atoms, 162 k-points): 5.9 min on 32 vCPUs (Intel Xeon).", "Our DFT code, r²SCANh single point (4 atoms, 36 k-points): 12 s on 16 vCPUs (Intel Xeon).", "Our DFT code, r²SCANh DFPT permittivity and Born charges with their ground state (4 atoms, 36 k-points): 5.0 min on 16 vCPUs (Intel Xeon).", "Our DFT code, r²SCANh DFPT permittivity and Born charges with their ground state (4 atoms, 162 k-points): 7.6 min on 32 vCPUs (AMD EPYC).", "Our DFT code, r²SCAN DFPT permittivity and Born charges with their ground state, 2 runs (4 atoms): 38 s (36 k-points) and 2.5 min (120 k-points, 480-point k-mesh for the field's response in a reduced basis) on 4 vCPUs.", "Our DFT code, r²SCAN DFPT permittivity and Born charges with their ground state (4 atoms, 162 k-points): 50 s on 16 vCPUs (Intel Xeon).", "Together these used 9.0 vCPU-hours."]}}